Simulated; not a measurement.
{"conductor": "Os2Al3 (Os2Al3 type)", "space_group": "I4/mmm (139)", "shape": "a free-standing wire along [110]", "atoms_in_the_bare_cut's_repeat": "Al9Os6", "nominal_diameter_nm_at_r²SCAN's_lattice": 0.77, "series": ["The wires of Os2Al3 (Os2Al3 type) along [110]", "Conductors' bare wires of about 0.8 nm in diameter"], "about": "The ballistic conductance counts the channels that are open along the current, with the atoms at rest. It's the most that this perfect periodic structure could pass, with ideal contacts, and isn't a resistivity: a real line conducts far less once it's longer than a mean free path, and roughness can scatter its surface's states most.", "method": "Plane-wave PAW DFT in VASP, in r²SCAN, PBEsol and RPBE, at 450 eV, with the datasets Al and Os, about 11 Å of vacuum and no dipole correction. The structure is r²SCAN's, and in PBEsol and RPBE it's scaled evenly to that method's own bulk volume, without being relaxed again. The self-consistent run, which gives the work function, has a Gaussian smearing of 0.06 eV, and k-points that span 60 Å or more. In its fixed potential we took the bands and their slopes at 45 k-points in r²SCAN, on a mesh that is 3 times as fine near the Fermi level. Our own script then continued each level linearly across its cell of that mesh, found the chemical potential at 300 K, and averaged the number of open channels over the electrons' energies. The bulk's values are calculated likewise, along the same direction. The nominal diameter and cross-section are those of a cylinder that holds the conductor's atoms at the bulk's mean volume for an atom. The excess energy is at 0 K, over as much of the bulk crystal as its atoms make. 1 fΩ m² is 10⁻¹⁵ Ω m², and one quantum is 77.5 µS.", "structure_found_by": "Of the round cuts of about this diameter through the crystal, we took the one that breaks the fewest bonds for its girth and keeps near the formula, by a count of bonds and not by DFT. It keeps r²SCAN's bulk lattice along its axis, in the shortest repeat. PBEsol relaxed all its atoms, both as cut and from a shaken start with no symmetry. The shaken one ended no lower, to within 6 meV, so r²SCAN then relaxed the other. Longer repeats and other packings weren't searched, so it needn't be the lowest form, and a real wire might reconstruct or break up. r²SCAN's relaxation has 0.1 eV of smearing, and k-points that span 80 Å or more. With those it also tried a start with parallel moments and one with mixed signs. The cell is 0.034 eV lower with moments, so it was relaxed again with them, and the other methods start from those. Each method's final run also started from larger moments, whose state is taken, with no further relaxation, if it's over 3 meV lower. r²SCAN was also searched again with its final run's settings, from parallel and mixed moments, and the lowest settled state is taken if it's over 3 meV lower, in that method alone and with no further relaxation. Another magnetic order may be lower still.", "tests": "Our sums gave free electrons' exact conductance within 1% in one, two and three dimensions, but they can miscount at a node or a small gap, usually upwards, unless the mesh there is very fine. Several metals' bulk conductances are within about 1% of those that a second code, our DFT code, gave by another method, and CoSi's and CuAl2's within 3%. A finer mesh moved most tested bulks' by at most about 1%. In six wires, of Cu, Ru, Mo, NiAl, CoSi and NbAs, a cutoff of 600 eV, 5 Å more vacuum or denser k-points in the self-consistent run moved r²SCAN's conductance by at most 1.3%, its excess energy by 0.2% and its work function by 0.09 eV (2%). Two other settings matter more. ", "lab_check": "The conductance hasn't been checked against measurements. The work functions missed our check, on 24 clean faces of ten elements, in films of 1.5 nm or more, against Derry, Kern and Worth's recommended values (as arXiv:1902.07811 quotes them). On average r²SCAN's were 0.28 eV (5.9%) off, PBEsol's 0.20 eV (4.2%) and RPBE's 0.41 eV (8.7%), mostly too low, where our mark was 5%. Their changes between faces were 38 to 43% off, against a mark of 35%, though about 89% had the right sign.", "doubts": ["Some of these results are doubtful; see the notes after them."], "results": {"r²SCAN": {"ballistic_conductance_along": {"[110]": {"in_quanta_of_2e2_over_h": 4.99, "per_area_of_the_cross_section_per_fOhm_m2": 0.829, "the_bulk's_per_fOhm_m2": 0.558, "over_the_bulk's": 1.49, "quanta_with_the_chemical_potential_shifted_by_eV": {"-0.2": 5.69, "-0.1": 5.44, "+0.1": 4.84, "+0.2": 3.79}, "percent_in_the_up_spin": 50, "conductivity_over_the_bulk's_if_all_states_had_one_lifetime": 1.09}}, "the_bulk's_density_of_states": 0.296, "work_function_eV": 4.45, "excess_energy_eV_per_atom": 1.099, "excess_energy_per_nominal_surface_J_m2": 2.48, "another_state_of_the_spins": {"from": "larger starting moments", "the_cell's_energy_over_the_state_above_eV": 0.005, "moments_muB": {"least": -0.01, "most": 0.4, "sum": 2.35}}}, "PBEsol": {"lengths_scaled_by": 0.9995, "ballistic_conductance_along": {"[110]": {"in_quanta_of_2e2_over_h": 5.17, "per_area_of_the_cross_section_per_fOhm_m2": 0.859, "the_bulk's_per_fOhm_m2": 0.579, "over_the_bulk's": 1.48, "quanta_with_the_chemical_potential_shifted_by_eV": {"-0.2": 5.56, "-0.1": 6.04, "+0.1": 4.39, "+0.2": 2.81}, "percent_in_the_up_spin": 48, "conductivity_over_the_bulk's_if_all_states_had_one_lifetime": 0.85}}, "density_of_states_at_the_chemical_potential_per_eV_and_atom_of_the_conductor": 0.939, "the_bulk's_density_of_states": 0.339, "work_function_eV": 4.44, "excess_energy_eV_per_atom": 1.111, "excess_energy_per_nominal_surface_J_m2": 2.51, "moments_in_the_atoms'_spheres_muB": {"least": 0.0, "most": 0.23, "sum": 0.98}}, "RPBE": {"lengths_scaled_by": 1.0121, "ballistic_conductance_along": {"[110]": {"in_quanta_of_2e2_over_h": 5.07, "per_area_of_the_cross_section_per_fOhm_m2": 0.822, "the_bulk's_per_fOhm_m2": 0.557, "over_the_bulk's": 1.48, "quanta_with_the_chemical_potential_shifted_by_eV": {"-0.2": 5.75, "-0.1": 5.92, "+0.1": 4.65, "+0.2": 2.89}, "percent_in_the_up_spin": 49, "conductivity_over_the_bulk's_if_all_states_had_one_lifetime": 0.965}}, "density_of_states_at_the_chemical_potential_per_eV_and_atom_of_the_conductor": 0.743, "the_bulk's_density_of_states": 0.349, "work_function_eV": 4.31, "excess_energy_eV_per_atom": 0.953, "excess_energy_per_nominal_surface_J_m2": 2.1, "moments_in_the_atoms'_spheres_muB": {"least": 0.0, "most": 0.26, "sum": 1.08}}, "PBEsol+SOC": {"no_result": "It's magnetic in PBEsol, and we added spin–orbit coupling only where there are no moments."}}, "agreement_on_the_conductance_per_area": {"[110]": {"range_across_methods_as_percent_of_their_mean": 4, "it_is": "above the bulk's in every method"}}, "inside_the_wire": {"about": "In r²SCAN. The shares of the conductance along [110] weigh each state by its projections on the atoms' spheres, which favour d orbitals.", "a_bond_joins_atoms_of_the_ideal_cut_within_A": 3.2, "percent_of_the_bulk's_bonds_lost": 34, "mean_change_in_a_bond's_length_percent": -1.8, "widest_distance_across_between_nuclei_A": 6.9, "percent_of_atoms_that_lost_a_bond": 93, "percent_of_the_conductance_on_those": 100}, "structure_in_r²SCAN": {"repeat_A": [[4.3928, 0.0, 0.0]], "currents'_directions": {"[110]": [1.0, 0.0, 0.0]}, "atoms_A": [["Al", 0.0, 4.525, 7.838], ["Os", 2.196, 4.525, 6.361], ["Os", 2.196, 4.525, 9.314], ["Al", 2.196, 6.762, 7.838], ["Al", 2.196, 2.288, 7.838], ["Os", 0.0, 6.623, 6.459], ["Os", 0.0, 2.427, 6.459], ["Os", 0.0, 6.624, 9.216], ["Os", 0.0, 2.427, 9.216], ["Al", 0.0, 4.525, 10.533], ["Al", 0.0, 4.525, 5.143], ["Al", 2.196, 6.748, 10.446], ["Al", 2.196, 2.302, 10.446], ["Al", 2.196, 6.748, 5.229], ["Al", 2.196, 2.302, 5.229]], "their_moments_muB": [0.0, 0.0, 0.0, 0.0, 0.0, 0.0]}, "notes_on_the_results": {"doubts": ["It has moments in r²SCAN, unlike the bulk in these runs. r²SCAN tends to overestimate a metal's moments, so they may be too large or spurious.", "In r²SCAN two starts ended in different states of the spins. "]}, "run_times": ["r²SCAN relaxation of a bulk crystal, in VASP, 2 runs (5 atoms): 570 to 587 s each on 16 vCPUs (AMD EPYC, Intel Xeon).", "r²SCAN bands of a bulk crystal, in VASP (5 atoms): 2,963 s on 32 vCPUs (AMD EPYC).", "PBEsol relaxation of a bulk crystal, in VASP, 2 runs (5 atoms): 87 to 147 s each on 16 vCPUs (AMD EPYC).", "PBEsol bands of a bulk crystal, in VASP (5 atoms): 611 s on 32 vCPUs (AMD EPYC).", "RPBE relaxation of a bulk crystal, in VASP, 2 runs (5 atoms): 107 to 230 s each on 16 vCPUs (AMD EPYC).", "RPBE bands of a bulk crystal, in VASP (5 atoms): 566 s on 32 vCPUs (AMD EPYC).", "PBEsol bands with spin–orbit coupling of a bulk crystal, in VASP (5 atoms): 3,142 s on 32 vCPUs (Intel Xeon).", "PBEsol relaxation of a wire, in VASP, 2 runs (15 atoms): 154 to 237 s each on 32 vCPUs (AMD EPYC).", "r²SCAN relaxation of a wire, in VASP, 2 runs (15 atoms): 843 to 1,125 s each on 32 vCPUs (AMD EPYC).", "r²SCAN single point of a wire, in VASP, 5 runs (15 atoms): 208 to 547 s each on 32 vCPUs (AMD EPYC, Intel Xeon).", "r²SCAN bands of a wire, in VASP (15 atoms): 742 s on 32 vCPUs (Intel Xeon).", "r²SCAN single point of a bulk crystal, in VASP (5 atoms): 1,070 s on 16 vCPUs (AMD EPYC).", "PBEsol bands of a wire, in VASP (15 atoms): 473 s on 32 vCPUs (Intel Xeon).", "PBEsol single point of a wire, in VASP (15 atoms): 95 s on 32 vCPUs (AMD EPYC).", "PBEsol single point of a bulk crystal, in VASP (5 atoms): 477 s on 16 vCPUs (AMD EPYC).", "RPBE bands of a wire, in VASP (15 atoms): 534 s on 32 vCPUs (AMD EPYC).", "RPBE single point of a wire, in VASP (15 atoms): 117 s on 32 vCPUs (AMD EPYC).", "RPBE single point of a bulk crystal, in VASP (5 atoms): 365 s on 16 vCPUs (Intel Xeon)."]}